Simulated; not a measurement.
{"formula": "KGdP2O7·2H2O", "space_group": "P2_1/c", "property": "magnetic ground state among collinear orders", "method": {"name": "r²SCAN", "program": "dft", "known_error": "On compounds whose moments are Gd's in our tests, it told rightly whether a magnet has a net moment or is an antiferromagnet in 74 of 88, and gave a net moment to 14 of the 68 antiferromagnets. Its competing phases and elements may have used any of our builds. Put on one zero, their energies agreed within 0.13 meV per atom in nine of ten, but about one magnetic run in fifty ended in another state."}, "notes": ["The moments are spins alone, and a site's is that within a sphere whose radius is about 0.4 of its atom's shortest bond.", "This is the lowest state found from 13 collinear starts.", "The gap in r²SCAN is typically 20 to 30% too narrow, by our tests."], "caution": "Some of these results are doubtful; see the notes after them.", "structure": {"cell": {"a": 7.76, "b": 10.511, "c": 10.23, "beta": 93}, "sites": [["K", "4e", 0.2485, 0.2213, 0.3485], ["Gd", "4e", 0.2482, 0.6187, 0.1685], ["H", "4e", 0.0366, 0.1918, 0.0422], ["H", "4e", 0.0778, 0.0776, 0.1321], ["H", "4e", 0.2089, 0.4923, 0.456], ["H", "4e", 0.3436, 0.605, 0.4576], ["P", "4e", 0.1082, 0.6044, 0.8331], ["P", "4e", 0.4686, 0.654, 0.8765], ["O", "4e", -0.011, 0.5142, 0.2121], ["O", "4e", 0.0854, 0.7121, 0.735], ["O", "4e", 0.075, 0.646, 0.9719], ["O", "4e", 0.1223, 0.1251, 0.0589], ["O", "4e", 0.2741, 0.5495, 0.4009], ["O", "4e", 0.3091, 0.5587, 0.8339], ["O", "4e", 0.3691, 0.076, 0.635], ["O", "4e", 0.4394, 0.6955, 0.016], ["O", "4e", 0.4586, 0.7354, 0.2816]], "relaxed_in": "r²SCAN", "starting_structure": "a calculated one from the Materials Project"}, "values": {"magnetic_order": "ferromagnetic", "kind_of_order_is_decided_in_this_method": false, "net_moment_μB_per_formula_unit": 7.0, "magnetisation_T": 0.39, "site_moments_μB": {"Gd": 6.87}}, "ground_state": {"method": "r²SCAN", "program": "dft", "energy_above_hull_meV_per_atom": 21}, "notes_on_the_results": {"notes": ["The lowest orders that were compared lie within 1 meV per magnetic atom of each other, so in this method the crystal would order only below about 10 K, if at all, unless other pairs of spins couple more strongly.", "Learned potentials relaxed some other structures of this formula and put them higher, and DFT didn't calculate them, so one may still be lower.", "The magnetic order is undecided, since the lowest states are too close to rank with confidence. One of them has opposed spins and no net moment, and the values are for another."]}}